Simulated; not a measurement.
{"formula": "FeP4", "space_group": "P2_1/c", "property": "point defect", "of": {"defect": "Si on P's site", "site": ["P", "4e", 0.4927, 0.2195, 0.9686]}, "method": {"name": "r²SCAN supercell at one k-point, searched from several starting structures in PBEsol, corrected for its size, and set against HSE06's band edges", "program": "VASP 6.6.1, with our DFT code for the band edges and the permittivity, and pydefect 0.10.1 for the correction", "known_error": "Twenty-four acceptors' levels were 0.26 eV from measured ones on average, and mostly too deep; formation energies were 0.5 eV off for Schottky and Frenkel pairs, nearly all in halides, and a like calculation of neutral oxygen vacancies was 0.8 eV off."}, "notes": ["Charges from +1 to −1 were calculated, in a supercell of 120 atoms whose images lie 10.4 Å apart. There, at one mean-value k-point, away from Γ, VASP relaxed ten defect structures with PBEsol, and then, with r²SCAN, the best at each charge that the defect held. A relaxation stops, often at its first step in the second functional, once it is predicted to gain under 4 meV more in the first or 8 meV in the second, and that gain is counted. One that runs out of steps may have up to 50 meV left. The size correction (after Kumagai and Oba) uses a static permittivity of 19 to 21 by axis. Of three sites it is on the one that is lowest at a charge of −1, by 0.10 and 0.36 eV in PBEsol. Its other charges were started only there, and on another site its levels may differ. Of the six sites that P has, only three were calculated.", "Only the nearest neighbours are listed, so longer bonds may be left out. HSE06 may make the gap of a non-magnetic compound of Fe far too wide, as it does pyrite's by over 1 eV, so levels may lie nearer one edge or both than is given. The edges' error also passes into the formation energies of charged states, and of those with a shallow or localised carrier.", "The remaining notes are on the crystal's structure and ground state.", "A real form can lie above another if it is made at high pressure or temperature. DFT can also misrank two forms, as r²SCAN puts rutile above anatase, and hcp Co above bcc.", "r²SCAN puts the magnetic metals Cr, Fe and Co too low in energy beside many of their compounds, so one that has been made can seem unstable, most of all where that element is among its competing phases.", "The gap in r²SCAN is typically 20 to 30% too narrow, by our tests."], "caution": "The crystal's structure or ground state is in some doubt; see the notes after the results.", "structure": {"cell": {"a": 4.615, "b": 13.641, "c": 6.997, "beta": 101.57}, "sites": [["Fe", "2a", 0, 0, 0], ["Fe", "4e", 0.1426, 0.1695, 0.3812], ["P", "4e", 0.0725, 0.7249, 0.8644], ["P", "4e", 0.1961, 0.5535, 0.2506], ["P", "4e", 0.2636, 0.6129, 0.6953], ["P", "4e", 0.3455, 0.1072, 0.1465], ["P", "4e", 0.3686, 0.056, 0.5706], ["P", "4e", 0.4927, 0.2195, 0.9686]], "relaxed_in": "r²SCAN", "starting_structure": "a calculated one from the Materials Project"}, "values": {"host_band_gap_eV": 2.04, "stable_charges": [0, -1], "transition_levels": [{"charges": "0/-1", "above_valence_band_eV": 0.79, "below_conduction_band_eV": 1.26}], "formation_energy_with_fermi_level_at_valence_band_top_eV": {"0": 0.66, "-1": 1.45}, "formation_energy_with_fermi_level_in_mid_gap_eV": 0.42, "growth_for_these_energies": {"favours_the_defect": "most", "chemical_potentials_from_elements_at_0_K_eV": {"Si": -0.16, "P": -0.22}, "in_equilibrium_with": ["solid FeP₂ from the Materials Project", "solid FeSi₄P₄ from the Materials Project"]}, "unpaired_electrons": {"0": 1, "-1": 0}, "capture_of_a_carrier": {"charge_before": 0, "captures": "electron", "zero_phonon_line_eV": 1.26, "relaxation_energy_eV": 0.42, "mean_phonon_energy_meV": 38, "huang_rhys_factor": 11.0, "classical_barrier_to_nonradiative_capture_eV": 0.43, "emission_peak_if_radiative_eV": 0.84, "emission_width_at_300_K_eV": 0.37}}, "ground_state": {"method": "r²SCAN", "program": "our DFT code", "energy_above_hull_meV_per_atom": 6, "magnetic_order": "none"}, "notes_on_the_results": {"notes": ["Aligned by the mean electrostatic potential, HSE06's valence-band top lies 0.50 eV below r²SCAN's, and its conduction-band bottom 0.32 eV above r²SCAN's, whose gap is 1.22 eV with the supercell's settings. Unless it is said below, a deep level stays put while those edges move, so its depth changes by that edge's shift.", "At a charge of −1, it has 3 P at 2.20 to 2.30 Å and 1 Fe at 2.24 Å, where P had 3 P at 2.17 to 2.28 Å and 1 Fe at 2.21 Å. At a charge of 0, with one unpaired electron and 60% of the atoms' spin on one Fe, it has 3 P at 2.20 to 2.31 Å and 1 Fe at 2.31 Å, where P had 3 P at 2.17 to 2.28 Å and 1 Fe at 2.21 Å.", "At a charge of 0 the defect can capture an electron from the conduction-band bottom, which frees 1.26 eV. The atoms then move, by 1.9 amu^½ Å in mass-weighted distance, and give 0.42 eV to phonons, so the emission peaks at 0.84 eV. Of that relaxation, 0.02 eV is the correction for the cell's size, mostly for the ions' polarisation beyond it. The motion and its forces are only those within the cell. By the forces that set off that motion, the phonons' mean energy is 38 meV, and so the Huang–Rhys factor is 11. That makes the band 0.29 eV wide at half its height in the cold, and 0.37 eV at 300 K. The two states' parabolas cross 0.43 eV up, which is the classical barrier to capture without light. Any error in HSE06's gap passes into these energies. Stiff modes rule the phonons' mean energy, so the Huang–Rhys factor is a lower bound. In our tests in GaN, this method's emission peaks were 0.15 to 0.9 eV too low.", "With the Fermi level less than 0.60 eV below the conduction-band bottom its energy is below zero, so it would form until it had pushed the Fermi level back.", "The remaining notes are on the crystal's structure and ground state.", "The crystal lies 6 meV per atom above another structure of this formula, a measured one (COD 1539808) in space group C2/c."]}, "run_times": {"this_property": ["Our DFT code, r²SCAN single point (30 atoms, 20 k-points): 12 s on 4 vCPUs (Intel Xeon 6975P-C).", "Our DFT code, HSE06 single point with band energies (30 atoms, 36 k-points, bands at 7 k-points): 5.0 min on 32 vCPUs (AMD EPYC).", "Our DFT code, r²SCAN single point with band energies (30 atoms, 56 k-points, bands at 4 k-points): 18 s on 4 vCPUs (AMD EPYC).", "Our DFT code, r²SCAN DFPT Γ-point phonons, permittivity and Born charges with their ground state (30 atoms, 56 k-points, further k-points of its own for the field's response): 2.9 min on 16 vCPUs (AMD EPYC).", "pydefect, finite-size charge corrections, 11 runs: 2 to 3 s each on 4 vCPUs (AMD EPYC), summing to 27 s.", "Its runs, timed or not, include those on the perfect crystal, and any on an element, but not those behind its hull of competing phases."]}}